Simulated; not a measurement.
{"formula": "CaFe3Si2", "space_group": "P6_3/mmc", "property": "Bader charges", "method": {"name": "r²SCAN, with Bader's analysis of the density", "program": "our DFT code", "known_error": "In our tests on over 100 crystals, our DFT code's and VASP's mean charges of an element differed by 0.01 e in the median, and by about 0.3 e at most, in perchlorates, where our DFT code's match a calculation with all the electrons."}, "notes": ["Sites are numbered by element in the order of the structure's list, and are given only where an element's atoms differ by 0.05 e or more.", "A Bader charge is not an oxidation state: in a salt it's usually smaller, and in an alloy it also counts how the atoms share the space.", "Our own script averages the atoms' charges, and gives any maximum of the density on a bond between two like atoms of a non-metal or metalloid to those atoms.", "Electrons between the atoms, as in an electride, count as an atom's unless the density has a maximum there.", "The remaining notes are on the crystal's structure and ground state.", "r²SCAN puts the magnetic metals Cr, Fe and Co too low in energy beside many of their compounds, so one that has been made can seem unstable, most of all where that element is among its competing phases.", "r²SCAN can give a metal moments that are too large, or that the real one lacks, and can choose the wrong order."], "caution": "The crystal's structure or ground state is in some doubt; see the notes after the results.", "structure": {"cell": {"a": 3.957, "c": 13.901}, "sites": [["Ca", "2b", 0, 0, 0.25], ["Fe", "2a", 0, 0, 0], ["Fe", "4f", "1/3", "2/3", 0.068], ["Si", "4f", "1/3", "2/3", 0.6001]], "relaxed_in": "r²SCAN", "starting_structure": "a calculated one from the Alexandria database"}, "values": {"mean_charges_e": {"Ca": 1.4, "Fe": -0.12, "Si": -0.52}, "charges_of_unlike_sites_e": {"Fe1": 0.35, "Fe2": -0.35}, "mean_basin_volumes_Å3": {"Ca": 14.2, "Fe": 13.5, "Si": 19.8}}, "ground_state": {"method": "r²SCAN", "program": "our DFT code", "energy_above_hull_meV_per_atom": 16, "magnetic_order": "ferromagnetic", "kind_of_order_is_decided_in_this_method": false}, "notes_on_the_results": {"notes": ["The remaining notes are on the crystal's structure and ground state.", "The magnetic order is undecided, since the lowest states are too close to rank with confidence."]}, "run_times": {"this_property": ["Our DFT code, r²SCAN single point with Bader charges (12 atoms, 676 k-points, spin-polarised): 32 s on 16 vCPUs (AMD EPYC)."]}}